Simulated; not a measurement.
{"formula": "Ti8MnAl2", "space_group": "Immm", "property": "magnetic moments under pressure", "method": {"name": "r²SCAN, from cells of slightly less and more volume with the shape and atoms relaxed, at 0 K", "program": "dft", "known_error": "In our tests of r²SCAN on three strongly magnetic metals, the net moment's fall with pressure was within 12% of the measured one in two of them, but three times too small in YFe₂, and in 29 crystals whose d ln m/d ln V was 1 or more, another meta-GGA found no magnetic order in half, and typically differed by a factor of two in the rest."}, "notes": ["The remaining notes are on the crystal's structure and ground state.", "r²SCAN can give a metal moments that are too large, or that the real one lacks, and can choose the wrong order."], "values": {"log_moment_slope_with_log_volume": 4.06, "hydrostatic_bulk_modulus_GPa": 110}, "structure": {"cell": {"a": 4.599, "b": 6.005, "c": 13.09}, "sites": [["Ti", "4g", 0, 0.2621, 0], ["Ti", "4i", 0, 0, 0.1774], ["Ti", "8l", 0, 0.2329, 0.3704], ["Mn", "2b", 0, 0.5, 0.5], ["Al", "4j", 0.5, 0, 0.3118]], "relaxed_in": "r²SCAN", "starting_structure": "a calculated one from the Alexandria database"}, "ground_state": {"method": "r²SCAN", "program": "dft", "energy_above_hull_meV_per_atom": 58, "magnetic_order": "antiferromagnetic"}, "notes_on_the_results": {"notes": ["With 2% less and more volume (steps of 0.02 in ln V), and the shape and atoms relaxed, in the same magnetic order, the pressure changes by +2.30 and −2.10 GPa, which is a bulk modulus of 110 GPa. Each 1% of volume changes a by 0.30%, b by 0.37% and c by 0.33%.", "The integral of the spin density's size, which is 0.59 μB per atom, changes by −7.89% when squeezed and by +8.34% when stretched, so d ln m/d ln V is 4.06."]}, "run_times": {"this_property": ["r²SCAN relaxation in a fixed cell, 6 runs (22 atoms, 252 k-points, spin-polarised): from 45 s (2 steps) to 2.7 min (5 steps) on 16 vCPUs (Intel Xeon), summing to 8.6 min."]}}